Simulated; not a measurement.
{"formula": "TaPt5", "space_group": "Cmmm", "property": "Bader charges", "method": {"name": "r²SCAN, with Bader's analysis of the density", "program": "our DFT code", "known_error": "In our tests on over 100 crystals, our DFT code's and VASP's mean charges of an element differed by 0.01 e in the median, and by about 0.3 e at most, in perchlorates, where our DFT code's match a calculation with all the electrons."}, "notes": ["Sites are numbered by element in the order of the structure's list, and are given only where an element's atoms differ by 0.05 e or more.", "A Bader charge is not an oxidation state: in a salt it's usually smaller, and in an alloy it also counts how the atoms share the space.", "Our own script averages the atoms' charges, and gives any maximum of the density on a bond between two like atoms of a non-metal or metalloid to those atoms.", "Electrons between the atoms, as in an electride, count as an atom's unless the density has a maximum there.", "The values leave out spin–orbit coupling."], "values": {"mean_charges_e": {"Ta": 1.9, "Pt": -0.38}, "charges_of_unlike_sites_e": {"Pt1": -0.48, "Pt2": -0.37, "Pt3": -0.34}, "mean_basin_volumes_Å3": {"Ta": 11.4, "Pt": 16.4}}, "structure": {"cell": {"a": 3.931, "b": 11.835, "c": 4.01}, "sites": [["Ta", "2a", 0, 0, 0], ["Pt", "2c", 0.5, 0, 0.5], ["Pt", "4i", 0, 0.3416, 0], ["Pt", "4j", 0, 0.1645, 0.5]], "relaxed_in": "r²SCAN", "starting_structure": "a calculated one from the Alexandria database"}, "ground_state": {"method": "r²SCAN", "program": "our DFT code", "energy_above_hull_meV_per_atom": 9, "magnetic_order": "none"}, "run_times": {"this_property": ["Our DFT code, r²SCAN single point with Bader charges (6 atoms, 900 k-points): 50 s on 4 vCPUs (Intel Xeon)."]}}